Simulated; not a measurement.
{"formula": "RbKAu2F8", "space_group": "I-4", "property": "effective masses", "method": {"name": "r²SCAN without spin–orbit coupling or phonons, as the bare bands' conductivity masses, averaged over each edge's carriers at 300 K", "program": "The DFT code and BoltzTraP2 26.3.1"}, "notes": ["A carrier's mass is the harmonic mean over directions.", "The distance to the next band is the least at one k-point, among the states within 0.1 eV of the edge.", "Spin–orbit coupling on its heavy atoms can change the masses markedly.", "Values are capped at 50 mₑ. A heavier mass is only rough, and the interpolation's noise can make it far too light.", "Coordinates of k are in the reciprocal axes of the conventional cell.", "The remaining notes are on the crystal's structure and ground state.", "In our tests on compounds of Rh, Ir, Pd, Pt or Au with oxygen or a halogen, the gap in r²SCAN was typically 30 to 50% narrower than HSE06's, which may itself be too wide.", "With spin–orbit coupling a gap in r²SCAN is usually too narrow, so it needn't be nearer the real one than the gap without."], "caution": "Some of these results are doubtful; see the notes after them.", "structure": {"cell": {"a": 6.196, "c": 10.448}, "sites": [["Rb", "2a", 0, 0, 0], ["K", "2c", 0, 0.5, 0.25], ["Au", "2b", 0, 0, 0.5], ["Au", "2d", 0, 0.5, 0.75], ["F", "8g", 0.0773, 0.302, 0.4921], ["F", "8g", 0.1231, 0.2127, 0.756]], "relaxed_in": "r²SCAN", "starting_structure": "a calculated one from the Alexandria database"}, "values": {"electron_mass_mₑ": 9.5, "electron_masses_by_direction_mₑ": {"in the ab plane": 6.4, "along c": "over 50"}, "electron_density_of_states_mass_mₑ": 9.0, "effective_density_of_conduction_states_at_300_K_per_cm3": 6.7e+20, "conduction_bottom_at": "Γ", "distance_to_the_next_conduction_band_eV": 0.06, "hole_mass_mₑ": 26, "hole_masses_by_direction_mₑ": {"in the ab plane": 22, "along c": 41}, "hole_density_of_states_mass_mₑ": 31, "effective_density_of_valence_states_at_300_K_per_cm3": 4.3e+21, "valence_top_at": "zone-boundary point k = (0.5, 0.5, 0.5)", "distance_to_the_next_valence_band_eV": 0.0}, "ground_state": {"method": "r²SCAN", "program": "dft", "energy_above_hull_meV_per_atom": 27, "magnetic_order": "none"}, "notes_on_the_results": {"notes": ["Electrons, whose edge lies at Γ: 6.42 mₑ in the ab plane and 220 along c, with a harmonic mean of 9.49. Their density-of-states mass, with all bands and valleys, is 8.97 mₑ. At the edge's own wavevector, the next band lies 0.11 eV higher. Among the states within 0.1 eV of the edge, that vertical distance falls to about 0.06 eV."], "on_the_method": {"known_error": "We have no test on bands as narrow as its electrons' and holes', whose masses depend strongly on the functional, and whose real carriers often hop as small polarons."}}, "run_times": {"this_property": ["r²SCAN single point with band energies, 2 runs (12 atoms, 4×4×4 k-mesh): 9 s (bands at 1 k-point) and 29 s (bands at 39 k-points) on 4 vCPUs (Intel Xeon).", "r²SCAN single point with band energies, 3 runs (12 atoms, 4×4×4 k-mesh): from 13 s (bands at 198 k-points) to 55 s (bands at 320 k-points) on 16 vCPUs, summing to 1.8 min.", "BoltzTraP2, band interpolation and Boltzmann transport (12 atoms, 8 bands, 197 irreducible k-points): 6 s on 4 vCPUs (AMD EPYC).", "Together these used 31 vCPU-minutes."]}}